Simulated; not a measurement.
{"formula": "Mn(VO)2(PO4)2", "space_group": "P2_1/c", "property": "refractive index and optical absorption", "method": {"name": "r²SCAN+U by independent particles, moved to HSE06's gap, without excitons, local fields, phonons or spin–orbit coupling", "program": "dft", "known_error": "We have no test on magnets, and in our tests on 54 other crystals with direct gaps over 1.2 eV, it missed the refractive index measured below the gap by 3% on average."}, "notes": ["In a magnet one shift for all transitions is crude, and those within an ion's own shell, which colour many such crystals, are missing. Its magnetic order, with its orbitals, has less symmetry than the given structure, and so adds to any difference between polarisations. Domains, or warmth, would average that part out.", "The onsets share the error of HSE06's gap. In our tests on 44 magnetic insulators of 3d metals, HSE06 missed the measured gap, mostly an edge of absorption, by 0.7 eV on average, and was usually too wide.", "The remaining notes are on the crystal's structure and ground state.", "In our tests on oxides, the gap in r²SCAN with a U missed measured ones by 0.5 eV on average, and was about as often too wide as too narrow.", "r²SCAN+U can choose the wrong magnetic order, or give one to a crystal that really has none."], "structure": {"cell": {"a": 6.334, "b": 7.453, "c": 7.42, "beta": 90.17}, "sites": [["Mn", "2a", 0, 0, 0], ["V", "4e", 0.2612, 0.2166, 0.3273], ["P", "4e", 0.2502, 0.6154, 0.1236], ["O", "4e", 0.0556, 0.7411, 0.1235], ["O", "4e", 0.2286, 0.0132, 0.7865], ["O", "4e", 0.2382, 0.1637, 0.1108], ["O", "4e", 0.2596, 0.5087, 0.9488], ["O", "4e", 0.4414, 0.7387, 0.1433]], "relaxed_in": "r²SCAN+U (U = 1.7 eV on Mn and 1 eV on V)", "starting_structure": "a guess, made by putting other elements into another crystal's structure, and relaxing or resizing it with learned potentials"}, "values": {"refractive_index_at_long_wavelengths": 1.94, "electronic_permittivity": 3.75, "refractive_index_at_589_nm": 2.01, "refractive_index_at_589_nm_by_polarisation": {"at 21° from a": 1.88, "along b": 1.89, "at 21° from c": 2.24}, "birefringence_at_long_wavelengths": 0.281, "birefringence_at_589_nm": 0.354, "abbe_number": 15, "onset_of_direct_absorption_at_1_per_μm_eV": 3.17, "onset_above_band_gap_eV": 0.06, "onset_of_direct_absorption_at_10_per_μm_eV": 3.62, "direct_absorption_at_589_nm_per_μm": 0, "efficiency_of_an_ideal_solar_cell_0.5_μm_thick_by_direct_absorption_percent": 2.9}, "ground_state": {"method": "r²SCAN+U", "program": "dft", "energy_above_hull_meV_per_atom": 0, "magnetic_order": "antiferromagnetic"}, "notes_on_the_results": {"notes": ["Every transition is moved up by 1.42 eV, which makes the least direct gap 3.17 eV, as in HSE06. The band gap in HSE06 is 3.11 eV, and without phonons nothing is absorbed between the two.", "The transition across r²SCAN+U's least direct gap is weak: its Kane energy 2|p|²/m is 0.01 eV, as a mean over polarisations. No transition at that point up to 3.0 eV higher has a mean Kane energy of 1 eV.", "Some polarisation reaches 1 per μm at 3.17 eV, and at 3.34 eV all of them do, a spread of 0.17 eV. The first polarisation lies at 19° from c and the last at 36° from a, 73° apart.", "Up to 10 eV, the mean ε₂, smoothed, has peaks of 3.6 at 3.7 eV and 3.1 at 7.7 eV.", "Sunlight (AM1.5G) offers 1.3 mA/cm² above the band gap of 3.11 eV, of which a film 500 nm thick on a mirror, with no reflection at its front, absorbs 1.1 by direct transitions. With only the radiative loss of a perfect absorber with that gap, a film's efficiency would be 2.9%."]}, "run_times": {"this_property": ["HSE06 single point with band energies (60 atoms, 12 k-points, bands at 6 k-points, spin-polarised): 5.4 min on 32 vCPUs (AMD EPYC).", "r²SCAN+U single point with independent-particle optics, 2 runs (60 atoms, 64 k-points, spin-polarised): 8.7 min (1 k-point for the optics, 141 empty bands) and 2.8 h (219 empty bands) on 16 vCPUs (AMD EPYC).", "Together these used 51 vCPU-hours."]}}